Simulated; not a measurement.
{"formula": "BaIn(BF4)F2", "space_group": "P1", "property": "dielectric response", "method": {"name": "r²SCAN perturbation theory, at 0 K", "program": "dft", "known_error": "In our tests against measurements, in r²SCAN, electronic permittivities of main-group and closed-shell compounds were typically 4% too high (65 crystals), and static ones under 20 were 4% off (85, mostly measured at room temperature)."}, "notes": ["The indices and the reflectance, at normal incidence, hold well below the gap and above the vibrations, and the polarisability is by Clausius and Mossotti's relation. A single permittivity is a mean over directions, and the single index and the reflectance follow from the mean electronic permittivity. The principal indices are listed lowest first, and the birefringence is their spread.", "Tensors have x along a and y in the plane of a and b, and a Born tensor is that of the atom at its site's listed position, with a row for each direction of the field. An element's sites are numbered in the structure's order.", "The listed frequencies are harmonic, at Γ and transverse, with each degenerate set given once. Stability away from Γ wasn't calculated.", "The static permittivity is for a cell that keeps its shape, so it leaves out any part from a piezoelectric strain.", "The remaining notes are on the crystal's structure and ground state.", "The gap of a halide in r²SCAN is typically 25 to 35% too narrow, by our tests."], "caution": "The crystal's structure or ground state is in some doubt; see the notes after the results.", "values": {"static_permittivity": 8.74, "electronic_permittivity": 2.56, "ionic_permittivity": 6.18, "refractive_index": 1.6, "principal_refractive_indices": [1.591, 1.597, 1.615], "birefringence": 0.024, "reflectance_below_the_gap": 0.053, "electronic_polarisability_Å3_per_formula_unit": 11.8, "static_permittivity_tensor": [[9.35, 0.13, 0.51], [0.13, 8.98, -0.38], [0.51, -0.38, 7.9]], "electronic_permittivity_tensor": [[2.59, 0, -0.03], [0, 2.54, 0.01], [-0.03, 0.01, 2.55]], "born_charges_e": [{"site": "Ba", "mean": 2.75, "tensor": [[2.81, -0.03, -0.02], [-0.02, 2.75, 0.02], [-0.05, 0.06, 2.68]]}, {"site": "In", "mean": 1.64, "tensor": [[1.76, 0.06, -0.27], [0.06, 1.82, 0.31], [-0.25, 0.31, 1.34]]}, {"site": "B", "mean": 2.51, "tensor": [[2.41, 0, 0.05], [-0.01, 2.52, -0.05], [-0.03, 0.02, 2.6]]}, {"site": "F1", "mean": -1.39, "tensor": [[-1.59, -0.04, 0.44], [-0.07, -1.3, 0.11], [0.41, 0.02, -1.27]]}, {"site": "F2", "mean": -1.03, "tensor": [[-0.91, 0.13, -0.26], [0.13, -0.89, 0.23], [-0.26, 0.25, -1.3]]}, {"site": "F3", "mean": -1.03, "tensor": [[-0.93, -0.21, 0.01], [-0.25, -1.3, 0.21], [0.03, 0.18, -0.87]]}, {"site": "F4", "mean": -1.03, "tensor": [[-0.93, 0.23, 0.19], [0.25, -1.05, -0.38], [0.22, -0.4, -1.1]]}, {"site": "F5", "mean": -1.38, "tensor": [[-1.32, -0.07, -0.08], [-0.06, -1.6, -0.51], [-0.03, -0.49, -1.22]]}, {"site": "F6", "mean": -1.03, "tensor": [[-1.3, -0.06, -0.05], [-0.03, -0.94, 0.05], [-0.04, 0.05, -0.85]]}], "infrared_active_frequencies_cm-1": [52, 66, 82, 86, 93, 95, 104, 115, 122, 135, 161, 215, 229, 245, 287, 352, 356, 521, 523, 528, 776, 1000, 1024, 1109], "permittivity_that_each_adds": [0.48, 0.5, 0.05, 0.67, 0.43, 0.34, 0.71, 0.19, 0.45, 0.57, 0.49, 0.08, 0.42, 0.23, 0.32, 0.0, 0.0, 0.01, 0.0, 0.01, 0.0, 0.08, 0.08, 0.07], "other_optical_frequencies_cm-1": [], "highest_polar_longitudinal_frequency_cm-1": 1158}, "structure": {"cell": {"a": 4.511, "b": 4.8, "c": 7.401, "alpha": 70.74, "beta": 73.52, "gamma": 90.17}, "sites": [["Ba", "1a", 0, 0, 0], ["In", "1a", 0.63, 0.7345, 0.6176], ["B", "1a", 0.2752, 0.3627, 0.2911], ["F", "1a", 0.1318, 0.5813, 0.8339], ["F", "1a", 0.2669, 0.202, 0.4864], ["F", "1a", 0.3943, 0.6591, 0.2364], ["F", "1a", 0.4608, 0.2396, 0.1544], ["F", "1a", 0.589, 1.0221, 0.8134], ["F", "1a", 0.9752, 0.361, 0.2693]], "relaxed_in": "r²SCAN", "starting_structure": "a calculated one from the Alexandria database"}, "ground_state": {"method": "r²SCAN", "program": "dft", "energy_above_hull_meV_per_atom": 52, "magnetic_order": "none"}, "notes_on_the_results": {"notes": ["Light that passes straight through the layers has indices of 1.594 and 1.610, which differ by 0.017.", "For a field straight across the layers the static permittivity is 7.90. Of the 6.18 that the ions add to the mean permittivity, 0.71 comes from the vibration at 104 cm⁻¹ (kinetic energy 75% F and 19% Ba), 0.67 from that at 86 cm⁻¹ (68% F, 15% Ba and 12% In) and 0.57 from that at 135 cm⁻¹ (94% F). The lowest vibration that adds 0.1 or more is at 52 cm⁻¹ (45% F and 44% In), and adds 0.48. The polar vibrations' mean frequency, weighted by what each adds and taken over inverse squares, is 97 cm⁻¹.", "The lowest optical vibration's kinetic energy is 45% F and 44% In, and the highest one's 80% B and 20% F.", "The remaining notes are on the crystal's structure and ground state.", "The crystal's relaxation moved far from the starting structure."]}, "run_times": {"this_property": ["r²SCAN DFPT Γ-point phonons, permittivity and Born charges with their ground state (9 atoms, 72 k-points, further k-points of its own for the field's response): 46 s on 16 vCPUs (Intel Xeon)."]}}